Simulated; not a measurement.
{"formula": "Ba4SnI4", "space_group": "C2/m", "property": "relaxed structure and formation energy", "method": {"name": "r²SCAN+rVV10", "program": "our DFT code"}, "notes": ["A learned potential took the relaxation's first steps, and DFT finished it. No distortion of lower symmetry was looked for, except any that an order of spins or orbitals brings, so the crystal may be unstable against one.", "The values with spin–orbit coupling rest on a further run, with no atom moved. All the others leave it out. In our tests on six compounds, our DFT code and VASP differed by 0.01 eV per atom on average in the coupling's effect on the formation energy.", "The hull is built from a list of measured and predicted phases of these elements, in the same method. Most of those were relaxed by a learned potential and then loosely by DFT, which in a few left the potential's cell as it was.", "A label such as Ba1 counts that element's sites, in the structure's order.", "The formation energy is relative to bcc Ba, grey Sn and solid I₂.", "Our list of phases has no other structure of this formula, so none was compared."], "caution": "Some of these results are doubtful; see the notes after them.", "structure": {"cell": {"a": 16.791, "b": 5.067, "c": 11.564, "beta": 116.97}, "sites": [["Ba", "4i", 0.1825, 0, 0.2852], ["Ba", "4i", 0.415, 0, 0.1099], ["Sn", "2a", 0, 0, 0], ["I", "4i", 0.2084, 0, 0.8061], ["I", "4i", 0.3904, 0, 0.575]], "relaxed_in": "r²SCAN+rVV10", "before_relaxation": {"source": "a calculated one from the Alexandria database", "space_group": "C2/m", "cell": {"a": 17.226, "b": 5.119, "c": 12.398, "beta": 119.79}, "sites": [["Ba", "4i", 0.1904, 0, 0.2784], ["Ba", "4i", 0.4183, 0, 0.1026], ["Sn", "2a", 0, 0, 0], ["I", "4i", 0.203, 0, 0.8099], ["I", "4i", 0.3815, 0, 0.594]]}}, "values": {"formation_energy_eV_per_atom": -1.649, "energy_above_hull_meV_per_atom": 18, "cohesive_energy_eV_per_atom": 3.67, "band_gap_eV": 0.32, "gap_is_direct": false, "least_direct_gap_eV": 0.39, "density_g_per_cm3": 4.45, "volume_Å3_per_atom": 48.71, "magnetic_order": "none", "formation_energy_with_spin_orbit_eV_per_atom": -1.638, "band_gap_with_spin_orbit_eV": 0.3, "least_direct_gap_with_spin_orbit_eV": 0.37, "dimensions_of_bonding": 3, "is_polar": false, "nearest_neighbours_Å": {"Ba–Sn": 3.33, "Ba–I": 3.51}, "neighbours": {"Ba1": "1 Sn at 3.33 Å and 5 I (2 at 3.51, 2 at 3.56 and 1 at 3.58 Å)", "Ba2": "2 Sn at 3.42 Å and 4 I (1 at 3.63, 1 at 3.65 and 2 at 3.67 Å)", "Sn": "6 Ba (2 at 3.33 and 4 at 3.42 Å) [octahedron, angles 85 to 95°]", "I1": "5 Ba (2 at 3.56, 1 at 3.65 and 2 at 3.67 Å)", "I2": "4 Ba (2 at 3.51, 1 at 3.58 and 1 at 3.63 Å)"}, "lowest_mixture_of_other_formulas": [{"formula": "Ba3SnI2", "space_group": "Fddd", "share_of_atoms": 0.667, "formation_energy_eV_per_atom": -1.452, "structure_is_by_analogy": true}, {"formula": "BaI2", "space_group": "Pnma", "share_of_atoms": 0.333, "formation_energy_eV_per_atom": -2.096, "structure_is_from": "the Materials Project"}], "energy_above_that_mixture_meV_per_atom": 18}, "notes_on_the_results": {"notes": ["With a gap as narrow as this crystal's, r²SCAN+rVV10 can put the wrong valley lowest, as it does in Ge.", "Through its 5 I, Ba1 shares edges with 5 Ba, and corners with 7 Ba (Ba–I–Ba 83 to 177°). Through its 4 I, Ba2 shares edges with 3 Ba, and corners with 9 Ba (Ba–I–Ba 83 to 177°). That count leaves out Sn.", "No moments survive from a start with parallel spins.", "The band gap is indirect, from Γ to the zone-boundary point k = (1, 0, 0). The least direct gap lies at the zone-boundary point k = (1, 0, 0). Here k is in the reciprocal axes of the conventional cell.", "Spin–orbit coupling changes the gap by at most a third, and on average narrows the direct gaps by under a third of the least one, so the bands are taken not to be inverted by it.", "In r²SCAN+rVV10, a gap as narrow as this crystal's is often half the real one, or less."], "on_the_method": {"known_error": "On compounds with a large volume per atom in our tests, it missed measured formation enthalpies by 0.06 eV per atom and volumes by 1.7% on average. Its competing phases and elements may have used any of our builds. Put on one zero, their energies agreed within 0.13 meV per atom in nine of ten, but about one magnetic run in fifty ended in another state."}}, "run_times": {"relaxation_and_ground_state": ["The learned potential PET-MAD, first guess at the structure, which DFT may not use (9 atoms): 14 s on 4 vCPUs (AMD EPYC).", "Our DFT code, r²SCAN+rVV10 single point, 4 runs (9 atoms): from 17 s (30 k-points, light settings) to 35 s (24 k-points, spin-polarised) on 4 vCPUs (Intel Xeon), summing to 99 s.", "Our DFT code, r²SCAN+rVV10 relaxation, 3 runs (9 atoms): from 16 s (108 k-points, 2 steps) to 23 s (48 k-points, 4 steps) on 16 vCPUs (Intel Xeon), summing to 57 s.", "Our DFT code, r²SCAN+rVV10 single point with band energies (9 atoms, 54 k-points, bands at 103 k-points): 11 s on 16 vCPUs (AMD EPYC).", "Our DFT code, r²SCAN+rVV10 single point with band energies (9 atoms, 54 k-points, bands at 10 k-points): 33 s on 4 vCPUs (Intel Xeon).", "Our DFT code, r²SCAN+rVV10+SOC single point with band energies, 2 runs (9 atoms, 30 k-points): 8 s (bands at 11 k-points) and 37 s (with a search for the band edges over many further k-points) on 16 vCPUs.", "Together these used 40 vCPU-minutes."]}}